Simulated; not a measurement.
{"formula": "Sc2ZrZn6", "space_group": "P6/mmm", "property": "Bader charges", "method": {"name": "r²SCAN, with Bader's analysis of the density", "program": "our DFT code", "known_error": "In our tests on over 100 crystals, our DFT code's and VASP's mean charges of an element differed by 0.01 e in the median, and by about 0.3 e at most, in perchlorates, where our DFT code's match a calculation with all the electrons."}, "notes": ["A Bader charge is not an oxidation state: in a salt it's usually smaller, and in an alloy it also counts how the atoms share the space.", "Our own script averages the atoms' charges, and gives any maximum of the density on a bond between two like atoms of a non-metal or metalloid to those atoms.", "Electrons between the atoms, as in an electride, count as an atom's unless the density has a maximum there."], "caution": "The crystal's structure or ground state is in some doubt; see the notes after the results.", "values": {"mean_charges_e": {"Sc": 1.52, "Zr": 1.36, "Zn": -0.73}, "mean_basin_volumes_Å3": {"Sc": 11.9, "Zr": 15.9, "Zn": 19.0}}, "structure": {"cell": {"a": 7.459, "c": 3.188}, "sites": [["Sc", "2c", "1/3", "2/3", 0], ["Zr", "1a", 0, 0, 0], ["Zn", "6k", 0.3336, 0, 0.5]], "relaxed_in": "r²SCAN", "starting_structure": "a calculated one from the Alexandria database"}, "ground_state": {"method": "r²SCAN", "program": "our DFT code", "energy_above_hull_meV_per_atom": 9, "magnetic_order": "ferromagnetic"}, "notes_on_the_results": {"notes": ["The remaining notes are on the crystal's structure and ground state.", "DFT often gives a metal weak moments that the real one lacks, so this one's may not be real."]}, "run_times": {"this_property": ["Our DFT code, r²SCAN single point with Bader charges (9 atoms, 784 k-points, spin-polarised): 89 s on 4 vCPUs (AMD EPYC)."]}}